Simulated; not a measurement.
{"title": "The residual resistivity of TaSi2 (C40) with a long-range order of 0.50", "composition, at.%": {"Ta": 33.3, "Si": 66.7}, "the perfect crystal": "TaSi2 (C40), P6_222 (180)", "series": ["The residual resistivity of TaSi2 (C40) as it loses its order", "The residual resistivity of silicides with a long-range order of about 0.5"], "method": "The Kubo–Greenwood formula, summed by our own script on the levels and velocities of plane-wave PAW DFT in VASP 6.6.1, in r²SCAN, PBEsol and LDA, all on structures that PBEsol relaxed at 400 eV on 2×2×2 k-points. Each method has one self-consistent run on each cell, on 8 other inequivalent k-points, at 400 eV, with a Gaussian smearing of 0.1 eV and the PBE PAW datasets Si and Ta. The runs have no spin, and no moments were tried. A periodic cell conducts perfectly by itself, so each one's conductivity, as a mean over directions, was summed with an added scattering rate η of 0.1 to 0.5 eV (a Lorentzian's half width), and fitted to 1/(ρ + aη) + cη. The result is the cells' mean ρ, and the extrapolation is our own. The atoms are at rest, so it leaves out phonons, as well as grain boundaries, surfaces, spin–orbit coupling and localisation beyond the cell.", "structures found by": "Three supercells of different shapes each had 63 Ta and 126 Si sites. In each, 21 random atoms of each element swapped places. The long-range order is 1 less the shares of each element's sites that hold the other, so that 0 is random. Each cell was shaken and relaxed on the learned potential PET-MAD, and PBEsol then relaxed its atoms and its cell. The disorder is frozen in, and wasn't annealed. We didn't calculate whether the crystal would hold so much, or would hold it in this form, so a real film may instead have other defects, clusters or a second phase.", "our tests": "We compared about 680 of our results with about 3 defects for each 100 sites, in PBEsol, with the dilute limit by another method and program, which they needn't match exactly. In hosts with ample carriers, about 530 defects with no spin gave a median of 0.99 times that limit, with four fifths between 0.78 and 1.22 times, and all between 0.3 and 2.5. Another 70 weak scatterers, whose limit is under 5 µΩ·cm, gave 0.8 to 2.3 times, and 34 that were run with spin 0.2 to 1.9. In semimetals and other hosts with few carriers, 46 gave 0.1 to 3.3 times. That leaves out the cases that we call unresolved and ten whose guests lay in another place, and no larger amount was compared. The functionals share these errors, so their spread is no bound on them.", "lab check": "This method narrowly passed its lab check on crystals. r²SCAN (or PBEsol, for three with moments) was off by a factor of 1.32 on average, where our limit for passing is 1.35, against the measured residual resistivities of 21 crystals with 2 to 26% of vacancies or solutes. It gave 0.6 to 1.3 times the measured value, but 3.5 times for one nitride whose perfect crystal is unstable. It put in the right order all ten pairs that differ only in amount, and whose measured values differ by over 20%. None had interstitials or exchanged atoms, and none was of NiAl, TiN, Ru, Mo, Rh or Ir.", "doubts": ["Some of these results are doubtful; see the notes after them."], "results": {"r²SCAN": {"the residual resistivity, in µΩ·cm": 170, "the same from each cell alone, µΩ·cm": [183, 160, 167], "the same from η of 0.2 to 0.6 eV, µΩ·cm": 171, "the same for the perfect crystal, which should give zero, µΩ·cm": 5.6, "states at the Fermi level, per eV and atom": 0.38, "the perfect crystal's states there": 0.34, "energy over the perfect crystal, eV per atom": 0.395}, "PBEsol": {"the residual resistivity, in µΩ·cm": 163, "the same from each cell alone, µΩ·cm": [174, 156, 160], "the same from η of 0.2 to 0.6 eV, µΩ·cm": 164, "the same for the perfect crystal, which should give zero, µΩ·cm": 6.5, "states at the Fermi level, per eV and atom": 0.41, "the perfect crystal's states there": 0.38, "energy over the perfect crystal, eV per atom": 0.384}, "LDA": {"the residual resistivity, in µΩ·cm": 164, "the same from each cell alone, µΩ·cm": [174, 157, 160], "the same from η of 0.2 to 0.6 eV, µΩ·cm": 164, "the same for the perfect crystal, which should give zero, µΩ·cm": 6.4, "states at the Fermi level, per eV and atom": 0.41, "the perfect crystal's states there": 0.37, "energy over the perfect crystal, eV per atom": 0.385}}, "the methods' range, as % of their mean": 4, "each element's rough share of the states at the Fermi level within the atoms' spheres, in r²SCAN, %": {"Ta": 78, "Si": 22}, "the relaxed cells, in PBEsol": {"density, g/cm³": 8.7, "the perfect crystal's density, g/cm³": 9.16, "swelling over the perfect crystal with as many sites, % by volume (unsure by 0.5 points or more)": 5.3, "the largest principal strain of any cell against the perfect crystal, at equal volumes, % (unsure by up to 2 points)": 3.1, "rms move of the atoms from their sites, Å": 0.52, "shortest and typical distance from an atom of the first element to the nearest of the second, Å": {"Ta–Ta": [2.65, 2.86], "Ta–Si": [2.44, 2.57], "Si–Si": [2.3, 2.46]}}, "the first cell": {"vectors, Å": [[-12.066, 4.259, 0.004], [2.339, 4.034, -13.588], [-7.133, -12.475, -6.936]], "atoms, Å": [["Si", -9.69, -1.28, -17.22], ["Si", -13.31, -0.64, -14.93], ["Si", -13.21, -4.79, -5.8], ["Si", -12.19, -2.82, -17.16], ["Si", -7.99, -3.92, -14.98], ["Si", -13.18, -7.49, -5.74], ["Si", -7.3, -7.56, -10.37], ["Si", -7.32, -5.03, -10.4], ["Si", -8.47, -4.92, -12.58], ["Si", -9.81, -6.62, -10.31], ["Si", -6.01, -7.79, -8.12], ["Si", -8.59, -7.83, -12.49], ["Si", -5.09, -3.55, -17.17], ["Si", -7.2, -5.18, -3.65], ["Si", -8.43, -0.78, -15.0], ["Si", -8.48, -4.87, -5.99], ["Si", -7.46, -2.7, -17.07], ["Si", -3.71, -3.57, -14.71], ["Si", -8.53, -7.61, -5.83], ["Si", -13.47, -0.48, -8.11], ["Si", -11.09, -0.88, -12.62], ["Si", -11.89, -2.48, -10.62], ["Si", -8.38, -3.46, -8.31], ["Si", -11.08, -3.64, -12.81], ["Si", -13.06, -2.35, -6.15], ["Si", -8.4, 2.72, -14.6], ["Si", -9.47, -1.35, -3.43], ["Si", -11.37, 3.49, -14.73], ["Si", -10.44, -0.38, -5.5], ["Si", -6.14, 0.49, -14.94], ["Si", -10.92, -3.46, -5.7], ["Si", -15.44, -2.56, -8.02], ["Si", -14.16, -4.16, -11.03], ["Si", -6.06, -4.83, -8.13], ["Si", -3.76, -5.03, -12.63], ["Si", -4.89, -6.5, -9.95], ["Si", -13.11, -3.44, -8.41], ["Si", -15.82, -3.32, -12.66], ["Si", -13.91, -1.45, -3.65], ["Si", -3.7, -0.94, -15.13], ["Si", -4.43, -6.54, -3.94], ["Si", -11.18, 0.53, -14.74], ["Si", -15.93, -3.57, -5.8], ["Si", -4.94, -1.44, -10.52], ["Si", -8.35, -0.87, -8.18], ["Si", -3.67, -3.68, -8.2], ["Si", -6.02, -2.96, -12.57], ["Si", -4.2, 1.86, -14.84], ["Si", -4.72, -1.54, -2.81], ["Si", -6.14, 3.54, -14.36], ["Si", -7.19, -2.65, -3.71], ["Si", -6.14, -3.65, -5.98], ["Si", -10.18, 2.08, -12.91], ["Si", -9.08, 2.51, -7.83], ["Si", -7.42, 0.5, -10.29], ["Si", -7.32, 2.87, -9.71], ["Si", -11.21, 3.79, -7.96], ["Si", -8.45, 3.65, -12.19], ["Si", -9.73, 1.63, -10.14], ["Si", -6.58, 0.49, -7.37], ["Si", -8.58, 0.33, -12.51], ["Si", -7.31, 3.11, -3.17], ["Si", -10.97, 3.58, -1.12], ["Si", -8.49, 3.31, -5.51], ["Si", -5.82, 0.77, -0.79], ["Si", -7.89, 0.09, -5.31], ["Si", -11.85, 2.69, -10.56], ["Si", -3.63, -1.51, -7.2], ["Si", -1.24, -0.42, -12.2], ["Si", -2.44, -3.24, -10.61], ["Si", -11.17, 0.67, -7.92], ["Si", -3.21, -2.68, -5.17], ["Si", -11.99, 2.79, -3.36], ["Si", -3.25, -0.75, -0.96], ["Si", -1.19, -0.97, -5.64], ["Si", -2.27, -3.11, -3.09], ["Si", -8.26, 5.1, -14.77], ["Si", -6.34, 2.53, -12.18], ["Si", -4.49, 0.19, -8.67], ["Si", -2.6, -0.8, -10.18], ["Si", -2.45, 2.78, -10.04], ["Si", -5.33, 2.78, -7.7], ["Si", -3.42, 3.54, -12.18], ["Si", -4.81, 1.41, -10.64], ["Si", -2.17, 0.41, -7.73], ["Si", -3.51, 0.94, -12.7], ["Si", -11.19, -9.86, -8.02], ["Si", -9.56, -10.12, -10.22], ["Si", -13.35, -8.73, -7.93], ["Si", -3.82, 3.18, -5.79], ["Si", -4.74, 1.19, -3.18], ["Si", -1.2, 0.53, -1.46], ["Si", -3.79, 0.74, -5.56], ["Si", -12.83, -7.26, -14.51], ["Si", -15.43, -4.95, -14.75], ["Si", -7.16, 5.83, -10.03], ["Si", -6.03, 5.03, -12.18], ["Si", -16.29, -6.51, -12.44], ["Si", -11.59, -8.42, -10.6], ["Si", -12.14, -5.34, -10.3], ["Si", -15.61, -4.94, -8.17], ["Si", -13.29, -4.97, -13.1], ["Si", -14.68, -6.59, -10.12], ["Si", -10.93, -7.46, -8.18], ["Si", -13.46, -7.6, -12.0], ["Si", -16.9, -5.36, -17.04], ["Si", -1.06, 2.59, -8.08], ["Si", -8.25, 5.03, -7.66], ["Si", -10.83, 5.55, -11.92], ["Si", -8.28, -8.99, -8.53], ["Si", -6.34, -9.07, -12.56], ["Si", -6.86, -10.55, -10.54], ["Si", -15.63, -7.61, -7.92], ["Si", -11.27, 4.76, -5.63], ["Si", -8.33, -9.98, -6.25], ["Si", -15.17, -2.33, -14.99], ["Si", -6.02, -9.05, -5.86], ["Si", -4.86, -6.79, -17.52], ["Si", -13.01, -3.6, -15.02], ["Si", -15.32, -3.62, -19.54], ["Si", -7.76, -6.65, -14.54], ["Si", -7.48, -5.6, -17.17], ["Si", -9.93, -5.41, -14.7], ["Si", -8.5, -4.82, -19.26], ["Si", -9.58, -6.89, -17.1], ["Si", -5.5, -7.87, -14.58], ["Ta", -15.65, -6.06, -5.8], ["Ta", -10.86, -2.12, -14.99], ["Ta", -9.68, -4.06, -17.06], ["Ta", -11.04, -6.34, -12.5], ["Ta", -8.37, -6.34, -8.22], ["Ta", -10.72, -4.77, -8.06], ["Ta", -10.83, -6.25, -5.76], ["Ta", -6.03, -2.13, -15.0], ["Ta", -13.43, -2.17, -12.87], ["Ta", -10.9, -1.92, -7.83], ["Ta", -9.77, -3.96, -10.52], ["Ta", -9.69, -0.92, -10.32], ["Ta", -9.52, -4.08, -3.68], ["Ta", -9.41, 1.27, -16.37], ["Ta", -6.15, -6.44, -12.38], ["Ta", -14.44, -1.71, -10.22], ["Ta", -6.22, -6.35, -5.82], ["Ta", -1.38, -2.29, -15.21], ["Ta", -12.07, -0.03, -17.18], ["Ta", -3.35, -5.28, -6.02], ["Ta", -8.68, -2.26, -12.93], ["Ta", -5.99, -2.09, -8.05], ["Ta", -4.92, -4.07, -10.48], ["Ta", -6.02, -0.11, -12.4], ["Ta", -7.38, -2.22, -10.45], ["Ta", -8.57, -2.25, -5.98], ["Ta", -4.86, -4.07, -3.74], ["Ta", -5.41, -1.22, -5.28], ["Ta", -1.7, 0.65, -14.6], ["Ta", -10.9, 2.21, -5.84], ["Ta", -8.28, 2.13, -0.96], ["Ta", -6.99, -0.13, -2.81], ["Ta", -9.3, 1.48, -3.67], ["Ta", -3.45, -1.84, -12.67], ["Ta", -1.26, -2.03, -8.23], ["Ta", -12.13, 0.14, -10.33], ["Ta", -12.74, 1.28, -12.74], ["Ta", -10.8, 6.04, -14.6], ["Ta", -11.81, 0.09, -3.19], ["Ta", -13.05, 0.28, -5.7], ["Ta", -6.18, 2.0, -5.23], ["Ta", -2.51, -0.31, -3.49], ["Ta", -8.4, 6.25, -12.37], ["Ta", -4.94, 3.92, -10.07], ["Ta", -11.92, -5.64, -16.32], ["Ta", -13.05, -4.8, -18.95], ["Ta", -10.0, -8.09, -14.81], ["Ta", -13.23, -6.12, -7.95], ["Ta", -1.13, 2.21, -12.24], ["Ta", -10.69, 6.3, -7.76], ["Ta", -9.54, 4.3, -9.91], ["Ta", -5.75, -8.48, -19.4], ["Ta", -0.55, 0.75, -9.88], ["Ta", -1.44, 1.92, -5.64], ["Ta", -6.1, -10.45, -8.03], ["Ta", -9.75, 4.38, -3.34], ["Ta", -16.71, -4.72, -10.56], ["Ta", -14.64, -3.9, -17.02], ["Ta", -2.93, -4.95, -16.97], ["Ta", -5.57, -5.4, -15.36], ["Ta", -10.79, -6.21, -19.25], ["Ta", -7.18, -8.18, -16.75], ["Ta", -8.31, -7.38, -19.6]]}, "notes_on_the_results": {"doubts": ["In the relaxation up to 24% of a cell's atoms on sites moved by over 0.6 Å, so the lattice has partly rebuilt itself, and the name says only how it began.", "A cell changed its shape by 3%, which a film's surroundings might not allow."]}, "run_times": ["relaxations with the learned potential PET-MAD, and not DFT, 4 runs (189 atoms): 24 to 140 s each on 4 vCPUs (AMD EPYC).", "PBEsol relaxation, in VASP, 8 runs (189 atoms): 572 to 3,274 s each on 32 vCPUs (AMD EPYC, Intel Xeon).", "r²SCAN single point with optical matrix elements, in VASP, 6 runs (189 atoms): 1,125 to 2,385 s each on 32 vCPUs (AMD EPYC, Intel Xeon).", "PBEsol single point with optical matrix elements, in VASP, 6 runs (189 atoms): 645 to 1,079 s each on 32 vCPUs (AMD EPYC).", "LDA single point with optical matrix elements, in VASP, 6 runs (189 atoms): 463 to 1,796 s each on 32 vCPUs (AMD EPYC)."]}